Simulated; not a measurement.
{"property": "XPS core-level shifts at a defect", "host": "monoclinic HfO₂", "formula": "HfO2", "space_group": "P2_1/c", "defect": "Sn on a site of Hf next to Ti on a site of Hf", "symbol": "Sn_Hf–Ti_Hf(0)", "charge": 0, "series": ["Core-level shifts of Sn in monoclinic HfO₂", "Core-level shifts of Ti in monoclinic HfO₂", "Core-level shifts of the host's atoms around a guest on a site of Hf next to Ti on a site of Hf in monoclinic HfO₂"], "method": "Every value is calculated by DFT, and not measured, in the plane-wave PAW program VASP 6.6.1. The cell has 144 sites, on a lattice from r²SCAN in our DFT code, with one mean-value k-point, a cutoff of 410 eV and the PAW files Hf_sv_GW, O, Sn_d and Ti_sv. The start is the lowest state of this charge in an earlier search of many sites, shapes and spins, in r²SCAN and HSE06. Its relaxation is in the meta-GGA r²SCAN, as a closed shell. That state's bonds, charges and core levels are used to choose at most three atoms, within 5.5 Å of the defect. On that structure, r²SCAN, the screened hybrid HSE06 and the GGA PBEsol give each one's binding energy as the difference of two total energies (ΔSCF), without and with a whole core hole. Its electron leaves the cell, the valence electrons relax, and the atoms and the other core electrons are held. The hole has no spin, and there is no spin–orbit coupling. Such an energy holds a constant of the PAW file, so only its shift is given, from a reference in the same supercell. Our own code aligns each cell with the perfect one by its far atoms' core levels, and takes out the potential of a charged defect's images, as Kumagai and Oba's point charges (Phys. Rev. B 89, 195205) in the crystal's calculated static permittivity. Bader charges are from critic2, with the smooth valence density summed in the whole density's basins, so they can differ from all-electron ones. The warm-ups start from neutral atoms' density, which in a charged cell draws a harmless warning from VASP's mixer (BRMIX).", "definitions": "A positive shift is to a higher binding energy. It's that between two peaks of one sample, with one Fermi level, in the limit of few defects. A defect that moves the Fermi level also moves all the peaks together, which isn't counted. A charged defect's own potential is counted, with no screening by free carriers or by a nearby defect of the other sign. The initial-state part is from the Kohn–Sham core level in the ground state, and the screening part is the rest, which is negative where the electrons screen the hole better than at the reference. The final state is the one that an SCF with a closed shell reached, and there are no satellites, widths or intensities. Few atoms lie beside a dilute defect, so a shift doesn't show that its peak could be seen. A small v is a vacancy.", "lab_check": "This method missed its lab check, whose mark was a mean miss of 25%. On 36 shifts of a host's atom with one or two known bonds changed, r²SCAN's mean miss was 0.63 eV, or 56% of the measured shifts' mean size (59% in HSE06 and 52% in PBEsol). Of the 34 that were measured at 0.3 eV or more, it gave 33 the right sign and 1 almost no shift, but it gave the smaller shift of Si–H in silicon the wrong sign. All are lines of O, C, Si, Ge or As, so no metal's line was checked, and none was measured at a lone defect in a bulk crystal. They are of the same bond at a surface, at an interface or in a film, where its strain, screening and charge differ. Our shift was too large in 13 of the 14 where our defect was charged (mostly O–H), and too small in 15 of the 22 where it was neutral. On 6 shifts between two forms of a guest, mostly in heavily doped or implanted samples, r²SCAN's mean miss was 2.55 eV (89%), with every sign right. Most of that miss is from two shifts in SiO₂ between forms of opposite charge, which it made about 2.5 times too large.", "known_error": "In our tests in r²SCAN, a cell about twice as large moved 35 shifts at 16 charged defects by a mean 0.02 eV (1.5% of their mean size) and at most 0.08, and 12 shifts at 6 neutral ones by a mean 0.04 eV (6%) and at most 0.15, at a deep defect in silicon. A cutoff of 600 eV with harder PAW files for the light elements moved 20 shifts by a mean 0.01 eV (0.7%). Like atoms' core levels in the perfect cells differ by up to 0.04 eV, and mostly by under 0.01, so a shift of under 0.1 eV means little. Searching 61 defects again, with three times the random moves, found a lower state at 7 of their 183 stable charges (4%).", "lines": [{"line": "Sn 3d", "atom": "Sn1", "which": "the defect's own Sn", "neighbours_in_r²SCAN": "7 O at 2.02 to 2.44 Å", "Bader_charge_in_r²SCAN_e": 2.56, "against": "the line of Sn_Hf(0) in the same crystal", "shift_eV": {"r²SCAN": -0.01, "HSE06": 0.0, "PBEsol": -0.01}, "agreement_between_methods": "The three methods agree that it's within 0.1 eV of zero. They span 0.01 eV.", "parts_in_r²SCAN_eV": {"initial_state": 0.01, "screening": -0.02}, "alignment_and_images_included_in_r²SCAN_eV": -0.04, "reference_sites_in_r²SCAN": [{"neighbours": "7 O at 2.04 to 2.39 Å", "Bader_charge_e": 2.56}]}, {"line": "Ti 2p", "atom": "Ti2", "which": "the defect's own Ti", "neighbours_in_r²SCAN": "7 O at 1.90 to 2.31 Å", "Bader_charge_in_r²SCAN_e": 2.32, "against": "the line of Ti_Hf(0) in the same crystal", "shift_eV": {"r²SCAN": -0.03, "HSE06": -0.04, "PBEsol": -0.03}, "agreement_between_methods": "The three methods agree that it's within 0.1 eV of zero. They span 0.01 eV.", "parts_in_r²SCAN_eV": {"initial_state": -0.03, "screening": 0.0}, "alignment_and_images_included_in_r²SCAN_eV": 0.03, "reference_sites_in_r²SCAN": [{"neighbours": "7 O at 1.89 to 2.31 Å", "Bader_charge_e": 2.32}]}, {"line": "O 1s", "atom": "O5", "which": "the O whose bonds the defect changes most, or one of several such, which is on or near a site of its own, 2.0 Å from the nearest part of the defect", "neighbours_in_r²SCAN": "1 Sn at 2.02 Å, 1 Hf at 2.04 Å and 1 Ti at 2.05 Å", "Bader_charge_in_r²SCAN_e": -1.24, "against": "the line of O on the same kind of site in the perfect crystal", "shift_eV": {"r²SCAN": 0.05, "HSE06": 0.08, "PBEsol": 0.04}, "shift_from_the_mean_line_of_all_its_sites_eV": {"r²SCAN": -0.19, "HSE06": -0.18, "PBEsol": -0.2}, "agreement_between_methods": "The three methods agree that it's within 0.1 eV of zero. They span 0.04 eV.", "parts_in_r²SCAN_eV": {"initial_state": 0.28, "screening": -0.23}, "alignment_and_images_included_in_r²SCAN_eV": -0.02, "reference_sites_in_r²SCAN": [{"share": 0.5, "neighbours": "4 Hf at 2.14 to 2.25 Å", "Bader_charge_e": -1.35, "shift_from_the_mean_eV": 0.24}, {"is_this_atom's": true, "share": 0.5, "neighbours": "3 Hf at 2.04 to 2.14 Å", "Bader_charge_e": -1.29, "shift_from_the_mean_eV": -0.24}]}], "structure_in_r²SCAN": {"shape": "One Sn lies on a 7-fold site of Hf, with 7 O at 2.02 to 2.44 Å. One Ti lies on a 7-fold site of Hf, with 7 O at 1.90 to 2.31 Å. Those two atoms are 3.22 Å apart.", "largest_force_eV_per_Å": 0.04, "triplet_above_the_closed_shell_at_this_structure_and_k_point_eV": 3.67, "nearest_and_most_shifted_atoms": {"columns": "atom, x, y and z (Å from the defect's middle), Bader charge (e), and initial-state shift (eV; Hf 4f, O 1s, Sn 3d and Ti 2p) from its own site in the perfect crystal, or for one of the defect's own atoms from its reference", "rows": ["Sn1 -1.184 0.214 -1.071 +2.56 +0.01", "Ti2 1.184 -0.214 1.071 +2.32 -0.03", "O3 0.083 -1.600 1.749 -1.22 +0.38", "O4 -0.392 0.889 0.807 -1.24 +0.22", "O5 0.526 -0.825 -0.766 -1.24 +0.28", "O6 -0.093 1.742 -1.864 -1.29 +0.13", "O7 1.843 1.239 2.404 -1.32 +0.02", "O8 2.740 -1.248 0.117 -1.31 +0.03", "O9 -1.882 -1.150 -2.514 -1.33 +0.24", "O10 -2.736 1.347 -0.176 -1.34 +0.19", "O11 -2.301 -1.288 0.077 -1.34 +0.16", "O12 2.360 -1.222 2.682 -1.32 -0.03", "O13 2.303 1.385 -0.164 -1.33 -0.16", "O14 -2.427 1.361 -2.832 -1.34 -0.26", "Hf15 0.812 -2.317 3.661 +2.65 +0.00", "Hf16 1.661 -2.323 -1.548 +2.65 -0.02"]}, "references": {"Sn_Hf(0)": "One Sn lies on a 7-fold site of Hf, with 7 O at 2.04 to 2.39 Å.", "Ti_Hf(0)": "One Ti lies on a 7-fold site of Hf, with 7 O at 1.89 to 2.31 Å."}, "primitive_cell_Å": ["5.1136 0.0000 -0.0068", "0.0000 5.1816 0.0000", "-0.8647 0.0000 5.2237"], "supercell_matrix": [[-1, 2, -1], [1, 2, 1], [2, -1, -1]], "nearest_image_Å": 12.4}, "run_times": ["r²SCAN relaxation in VASP, with core levels and a triplet's single point, 3 runs (144 atoms): 769 to 1,574 s each on 16 vCPUs (AMD EPYC).", "r²SCAN relaxation of the perfect cell in VASP, with core levels and Bader charges (144 atoms): 341 s on 16 vCPUs (AMD EPYC).", "r²SCAN single point in VASP, and its Bader charges in critic2, 4 runs (144 atoms): 270 to 400 s each on 16 vCPUs (AMD EPYC, Intel Xeon).", "r²SCAN single points without a core hole and with each, in VASP, from a semilocal warm-up, 4 runs (144 atoms): 468 to 1,219 s each on 16 vCPUs (AMD EPYC).", "HSE06 single point without a core hole, in VASP, from a semilocal warm-up, 4 runs (144 atoms): 1,096 to 2,131 s each on 16 vCPUs (Intel Xeon).", "HSE06 single point with a core hole, in VASP, from a semilocal warm-up, 7 runs (144 atoms): 1,254 to 13,012 s each on 16 vCPUs (AMD EPYC, Intel Xeon).", "PBEsol single points without a core hole and with each, in VASP, from a semilocal warm-up, 4 runs (144 atoms): 199 to 947 s each on 16 vCPUs (AMD EPYC).", "PBEsol single point without a core hole, in VASP, from a semilocal warm-up (144 atoms): 222 s on 16 vCPUs (AMD EPYC)."]}